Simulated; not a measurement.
{"formula": "Ba2Sr2La2Cu6O13", "space_group": "Fmm2", "property": "Bader charges", "method": {"name": "r²SCAN+U (U = 3 eV on Cu), with Bader's analysis of the density", "program": "our DFT code", "known_error": "In our tests on over 100 crystals, our DFT code's and VASP's mean charges of an element differed by 0.01 e in the median, and by about 0.3 e at most, in perchlorates, where our DFT code's match a calculation with all the electrons."}, "notes": ["Sites are numbered by element in the order of the structure's list, and are given only where an element's atoms differ by 0.05 e or more.", "A Bader charge is not an oxidation state: in a salt it's usually smaller, and in an alloy it also counts how the atoms share the space.", "Our own script averages the atoms' charges, and gives any maximum of the density on a bond between two like atoms of a non-metal or metalloid to those atoms.", "The remaining notes are on the crystal's structure and ground state.", "In our tests on ten oxides and oxychlorides of divalent Cu, the gap in r²SCAN with a U missed measured ones by 0.4 eV on average, and was from 1.0 too narrow to 0.4 too wide.", "r²SCAN+U can choose the wrong magnetic order, or give one to a crystal that really has none."], "caution": "The crystal's structure or ground state is in some doubt; see the notes after the results.", "structure": {"cell": {"a": 7.717, "b": 7.907, "c": 23.447}, "sites": [["Ba", "8d", 0.2446, 0, 0], ["Sr", "8d", 0.2474, 0, 0.1903], ["La", "8d", 0.2503, 0, 0.8415], ["Cu", "8c", 0, 0.2355, 0.0961], ["Cu", "8c", 0, 0.249, 0.4186], ["Cu", "8c", 0, 0.2483, 0.7637], ["O", "4a", 0, 0, 0.1084], ["O", "4a", 0, 0, 0.2699], ["O", "4a", 0, 0, 0.4091], ["O", "4a", 0, 0, 0.7769], ["O", "4a", 0, 0, 0.9108], ["O", "8b", 0.25, 0.25, 0.2735], ["O", "8b", 0.25, 0.25, 0.4085], ["O", "8c", 0, 0.2064, 0.6705], ["O", "8c", 0, 0.2359, 0.5188]], "relaxed_in": "r²SCAN+U (U = 3 eV on Cu)", "starting_structure": "a calculated one from the Materials Project"}, "values": {"mean_charges_e": {"Ba": 1.55, "Sr": 1.62, "La": 2.11, "Cu": 1.02, "O": -1.28}, "charges_of_unlike_sites_e": {"Cu1": 0.85, "Cu2": 1.1, "Cu3": 1.11, "O1": -1.19, "O2": -1.3, "O3": -1.28, "O4": -1.28, "O5": -1.28, "O6": -1.29, "O7": -1.28, "O8": -1.29, "O9": -1.31}, "mean_basin_volumes_Å3": {"Ba": 23.3, "Sr": 17.3, "La": 17.1, "Cu": 12.1, "O": 13.1}}, "ground_state": {"method": "r²SCAN+U", "program": "our DFT code", "energy_above_hull_meV_per_atom": 27, "magnetic_order": "antiferromagnetic", "kind_of_order_is_decided_in_this_method": false}, "notes_on_the_results": {"notes": ["The remaining notes are on the crystal's structure and ground state.", "The magnetic order is undecided, since the states that were compared may fill their orbitals differently."]}, "run_times": {"this_property": ["Our DFT code, r²SCAN+U single point with Bader charges (25 atoms, 100 k-points, spin-polarised): 1.7 min on 16 vCPUs (AMD EPYC)."]}}